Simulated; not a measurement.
{"formula": "NaCuTe", "space_group": "P4/nmm", "property": "effective masses", "method": {"name": "r²SCAN without spin–orbit coupling or phonons, as the bare bands' conductivity masses, averaged over each edge's carriers at 300 K", "program": "The DFT code and BoltzTraP2 26.3.1", "known_error": "In our tests against HSE06 with spin–orbit coupling, r²SCAN's mean masses were 8% off for the electrons of 12 semiconductors and 13% off for the holes of nine, which were mostly too light."}, "notes": ["A carrier's mass is the harmonic mean over directions.", "The distance to the next band is the least at one k-point, among the states within 0.1 eV of the edge.", "Spin–orbit coupling on its heavy atoms can change the masses markedly.", "Spin–orbit coupling splits a degenerate valence top, and can make the holes' density-of-states mass lighter.", "The remaining notes are on the crystal's structure and ground state.", "A real form can lie above another if it is made at high pressure or temperature. DFT can also misrank two forms, as r²SCAN puts rutile above anatase, and hcp Co above bcc.", "r²SCAN puts Cu's and Ag's filled d levels too high, so such a compound's gap is typically 0.6 to 1.1 eV too narrow, and can close.", "With spin–orbit coupling a gap in r²SCAN is usually too narrow, so it needn't be nearer the real one than the gap without."], "caution": "The crystal's structure or ground state is in some doubt; see the notes after the results.", "values": {"electron_mass_mₑ": 0.15, "electron_density_of_states_mass_mₑ": 0.15, "effective_density_of_conduction_states_at_300_K_per_cm3": 1.4e+18, "conduction_bottom_at": "Γ", "distance_to_the_next_conduction_band_eV": 0.4, "hole_mass_mₑ": 0.53, "hole_masses_by_direction_mₑ": {"in the ab plane": 0.39, "along c": 1.6}, "hole_density_of_states_mass_mₑ": 1.6, "effective_density_of_valence_states_at_300_K_per_cm3": 5.2e+19, "valence_top_at": "Γ", "distance_to_the_next_valence_band_eV": 0.0}, "structure": {"origin_choice": 2, "cell": {"a": 4.361, "c": 7.106}, "sites": [["Na", "2c", 0.25, 0.25, 0.3261], ["Cu", "2a", 0.75, 0.25, 0], ["Te", "2c", 0.25, 0.25, 0.7781]], "relaxed_in": "r²SCAN", "starting_structure": "a measured one from the Crystallography Open Database"}, "ground_state": {"method": "r²SCAN", "program": "dft", "energy_above_hull_meV_per_atom": 34, "magnetic_order": "none"}, "notes_on_the_results": {"notes": ["Two bands meet at the valence top.", "The remaining notes are on the crystal's structure and ground state.", "Another structure of this formula, one built by analogy with a form of KCuTe, in space group P6_3/mmc, lies 16 meV per atom below the crystal."]}, "run_times": {"this_property": ["r²SCAN single point with band energies, 5 runs (6 atoms, 64 k-points): from 6 s (bands at 1 k-point) to 17 s (bands at 157 k-points) on 4 vCPUs (AMD EPYC), summing to 54 s.", "r²SCAN single point with band energies, 2 runs (6 atoms, 64 k-points, bands at 320 k-points): 6 to 7 s each on 16 vCPUs (AMD EPYC).", "BoltzTraP2, band interpolation and Boltzmann transport (6 atoms, 5 bands, 678 irreducible k-points): 27 s on 4 vCPUs (Intel Xeon).", "Together these used 8.9 vCPU-minutes."]}}